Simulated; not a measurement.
{"formula": "Hg2Ni2OF6", "space_group": "Fd-3m", "property": "dielectric response", "method": {"name": "r²SCAN+U (U = 2.4 eV on Ni) finite displacements for the vibrations and the Born charges, by forces and Berry phases, and HSE06 perturbation theory for the electronic permittivity, at 0 K, in its magnetic order and averaged over that order's domains", "program": "dft", "known_error": "In our tests of this method on magnetic insulators in which HSE06 gave a value, most of them with a U, the electronic permittivity was typically 5% from the measured one (12 crystals, whose mean errors reached 10%), and the static one typically 7% (15, many measured at room temperature, whose mean errors reached 21%)."}, "notes": ["Perturbation theory here doesn't take r²SCAN with spin, so the electronic permittivity is HSE06's, on the same structure.", "The indices and the reflectance, at normal incidence, hold well below the gap and above the vibrations, and the polarisability is by Clausius and Mossotti's relation.", "Tensors have x along a and y in the plane of a and b, and a Born tensor is that of the atom at its site's listed position, with a row for each direction of the field.", "The listed frequencies are harmonic, at Γ and transverse, with each degenerate set given once. Stability away from Γ wasn't calculated.", "The values leave out spin–orbit coupling.", "The remaining notes are on the crystal's structure and ground state.", "In our tests on five chlorides and bromides, the gap in r²SCAN with a U was up to 1.5 eV too narrow. We have tested no fluoride, whose gap may be several eV too narrow.", "With spin–orbit coupling a gap in r²SCAN+U is usually too narrow, so it needn't be nearer the real one than the gap without.", "r²SCAN+U can choose the wrong magnetic order, or give one to a crystal that really has none."], "caution": "Some of these results are doubtful; see the notes after them.", "structure": {"origin_choice": 2, "cell": {"a": 10.363}, "sites": [["Hg", "16c", 0, 0, 0], ["Ni", "16d", 0.5, 0.5, 0.5], ["O", "8a", 0.125, 0.125, 0.125], ["F", "48f", 0.426, 0.125, 0.125]], "relaxed_in": "r²SCAN+U (U = 2.4 eV on Ni)", "starting_structure": "a measured one from the Crystallography Open Database"}, "values": {"static_permittivity": 8.31, "electronic_permittivity": 3.22, "ionic_permittivity": 5.1, "refractive_index": 1.79, "principal_refractive_indices": [1.793, 1.793, 1.793], "birefringence": 0.0, "reflectance_below_the_gap": 0.081, "electronic_polarisability_Å3_per_formula_unit": 14.1, "static_permittivity_tensor": [[8.31, 0, 0], [0, 8.31, 0], [0, 0, 8.31]], "electronic_permittivity_tensor": [[3.22, 0, 0], [0, 3.22, 0], [0, 0, 3.22]], "born_charges_e": [{"site": "Hg", "mean": 2.4, "tensor": [[2.4, 0.37, 0.37], [0.37, 2.4, 0.37], [0.37, 0.37, 2.4]]}, {"site": "Ni", "mean": 2.15, "tensor": [[2.15, -0.22, -0.22], [-0.22, 2.15, -0.22], [-0.22, -0.22, 2.15]]}, {"site": "O", "mean": -1.73}, {"site": "F", "mean": -1.23, "tensor": [[-1.21, 0, 0], [0, -1.24, -0.17], [0, -0.17, -1.24]]}], "infrared_active_frequencies_cm-1": [78, 101, 199, 229, 330, 412, 456], "permittivity_that_each_adds": [1.22, 0.81, 1.28, 0.01, 1.18, 0.1, 0.49], "other_optical_frequencies_cm-1": [59, 79, 148, 156, 159, 174, 189, 216, 226, 233, 283, 301, 342, 349, 374, 389, 486, 511], "highest_polar_longitudinal_frequency_cm-1": 511}, "ground_state": {"method": "r²SCAN+U", "program": "dft", "energy_above_hull_meV_per_atom": 0, "magnetic_order": "antiferromagnetic"}, "notes_on_the_results": {"notes": ["Of the 5.10 that the ions add to the mean permittivity, 1.28 comes from the vibration at 199 cm⁻¹ (kinetic energy 53% F and 45% Ni), 1.22 from that at 78 cm⁻¹ (61% Hg, 23% Ni and 14% F) and 1.18 from that at 330 cm⁻¹ (62% Ni and 30% F). The polar vibrations' mean frequency, weighted by what each adds and taken over inverse squares, is 124 cm⁻¹.", "The lowest optical vibration's kinetic energy is 98% Hg, and the highest one's 100% F.", "Where the gap without exact exchange is narrow or closed, as it is here, HSE06's electronic permittivity can be far off.", "The structure's symmetry forbids piezoelectricity.", "For comparison, the crystal was relaxed again and calculated wholly in PBEsol, with a U of 6.2 eV on Ni. Its volume there is 0.2% smaller. Its gap on the k-mesh is then 0.95 eV. That gives a mean electronic permittivity of 3.82 and a static one of 9.25, with the lowest vibration at 57 cm⁻¹. That relaxation, and any run in PBEsol with phonons or Berry phases, count in this record's times, but not in its values."]}, "run_times": {"this_property": ["r²SCAN+U finite-difference Γ-point phonons with their ground state (22 atoms, 5×5×5 k-mesh, spin-polarised): 18 min on 16 vCPUs (Intel Xeon).", "r²SCAN+U single point with Berry-phase polarisation, 14 runs (22 atoms, 5×5×5 k-mesh, spin-polarised): 17 s to 1.8 min each on 16 vCPUs (Intel Xeon), summing to 12 min.", "HSE06 single point (22 atoms, 3×3×3 k-mesh, spin-polarised): 55 s on 16 vCPUs (Intel Xeon).", "HSE06 DFPT permittivity and Born charges with their ground state (22 atoms, 3×3×3 k-mesh, further k-points of its own for the field's response, spin-polarised): 19 min on 32 vCPUs (Intel Xeon).", "PBEsol+U single point, 2 runs (22 atoms, spin-polarised): 19 s (4×4×4 k-mesh) and 32 s (5×5×5 k-mesh) on 4 vCPUs (AMD EPYC).", "PBEsol+U single point (22 atoms, 6×6×6 k-mesh, spin-polarised): 22 s on 16 vCPUs (AMD EPYC).", "PBEsol+U relaxation (22 atoms, 4×4×4 k-mesh, spin-polarised, 4 steps): 12 s on 16 vCPUs (AMD EPYC).", "PBEsol+U single point with band energies, 2 runs (22 atoms, 5×5×5 k-mesh, spin-polarised): 12 s (bands at 4 k-points) and 23 s (bands at 95 k-points) on 16 vCPUs (AMD EPYC).", "PBEsol+U DFPT Γ-point phonons, permittivity and Born charges with their ground state (22 atoms, 75 k-points, further k-points of its own for the field's response, spin-polarised): 4.9 min on 16 vCPUs (Intel Xeon).", "Together these used 20 vCPU-hours."]}}